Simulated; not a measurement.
{"formula": "LaRuAl4", "space_group": "Pmma", "property": "electric field gradients and quadrupole couplings", "method": {"name": "r²SCAN", "program": "dft", "known_error": "In our tests on 74 crystals, 83 quadrupole couplings of various elements lay typically 10% from the measured ones, and within 25% four times in five, though small ones can be far off."}, "notes": ["The gradients are for atoms at rest. Vzz is the tensor's principal value of largest size. A coupling is the size of eQVzz/h, for the isotope's tabulated quadrupole moment Q (Stone, IAEA, INDC(NDS)-0833, 2021). A site's number counts its element's sites in the structure's order."], "caution": "Some of these results are doubtful; see the notes after them.", "values": {"sites": {"La": {"Vzz_1e21_V_per_m2": 7.35, "asymmetry": 0.56, "isotope": "139La", "quadrupole_coupling_size_MHz": 36.6, "highest_NQR_line_MHz": 7.58}, "Ru": {"Vzz_1e21_V_per_m2": -2.9, "asymmetry": 0.55, "isotope": "101Ru", "quadrupole_coupling_size_MHz": 32.2, "highest_NQR_line_MHz": 9.18}, "Al1": {"Vzz_1e21_V_per_m2": -6.04, "asymmetry": 0.0, "Vzz_axis": "towards a neighbouring Ru", "isotope": "27Al", "quadrupole_coupling_size_MHz": 21.4, "highest_NQR_line_MHz": 6.43}, "Al2": {"Vzz_1e21_V_per_m2": 2.36, "asymmetry": 0.33, "Vzz_axis": "along a", "isotope": "27Al", "quadrupole_coupling_size_MHz": 8.35, "highest_NQR_line_MHz": 2.45}, "Al3": {"Vzz_1e21_V_per_m2": 2.18, "asymmetry": 0.95, "Vzz_axis": "at 87° to its shortest bond (to Ru)", "isotope": "27Al", "quadrupole_coupling_size_MHz": 7.71, "highest_NQR_line_MHz": 2.06}}}, "structure": {"cell": {"a": 7.804, "b": 4.173, "c": 7.093}, "sites": [["La", "2e", 0.25, 0, 0.3786], ["Ru", "2e", 0.25, 0, 0.8095], ["Al", "2a", 0, 0, 0], ["Al", "2f", 0.25, 0.5, 0.0397], ["Al", "4j", 0.0688, 0.5, 0.7057]], "relaxed_in": "r²SCAN", "starting_structure": "a calculated one from the Alexandria database"}, "ground_state": {"method": "r²SCAN", "program": "dft", "energy_above_hull_meV_per_atom": 37, "magnetic_order": "none"}, "notes_on_the_results": {"notes": ["By Löwdin's projections, Al1's p orbital along the axis of Vzz holds 0.81 electrons, and the two across it 0.62 each on average; Al2's p orbital along the axis of Vzz holds 0.65 electrons, and the two across it 0.75 each on average; Al3's p orbital along the axis of Vzz holds 0.67 electrons, and the two across it 0.75 each on average. These counts move charge from anions to cations, so they compare only between sites with like neighbours, and to about 0.03 electron. In our tests an imbalance of under 0.2 electron followed the gradient poorly.", "At La and Ru, a coarser mesh of k-points may change the gradient by up to a quarter, or by 0.04 × 10²¹ V/m² where it is small.", "Where the asymmetry is near 1, Vzz's sign and axis say little."]}, "run_times": {"this_property": ["r²SCAN single point with electric field gradients, 2 runs (12 atoms): 7 s (400 k-points) and 15 s (792 k-points) on 16 vCPUs (AMD EPYC).", "r²SCAN single point (12 atoms, 400 k-points): 12 s on 16 vCPUs (AMD EPYC).", "Together these used 9.1 vCPU-minutes."]}}